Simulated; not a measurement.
{"formula": "Ag6Ga5", "space_group": "C2/m", "property": "electric field gradients and quadrupole couplings", "method": {"name": "r²SCAN", "program": "dft", "known_error": "In our tests on 74 crystals, 83 quadrupole couplings of various elements lay typically 10% from the measured ones, and within 25% four times in five, though small ones can be far off."}, "notes": ["The gradients are for atoms at rest. Vzz is the tensor's principal value of largest size. A coupling is the size of eQVzz/h, for the isotope's tabulated quadrupole moment Q (Stone, IAEA, INDC(NDS)-0833, 2021). A site's number counts its element's sites in the structure's order."], "caution": "Some of these results are doubtful; see the notes after them.", "values": {"sites": {"Ag1": {"Vzz_1e21_V_per_m2": -4.4, "asymmetry": 0.88}, "Ag2": {"Vzz_1e21_V_per_m2": 2.46, "asymmetry": 0.84}, "Ga1": {"Vzz_1e21_V_per_m2": 4.09, "asymmetry": 0.67, "Vzz_axis": "at 90° to its shortest bond (to Ga)", "isotope": "69Ga", "quadrupole_coupling_size_MHz": 16.9, "highest_NQR_line_MHz": 9.07}, "Ga2": {"Vzz_1e21_V_per_m2": -3.18, "asymmetry": 0.71, "Vzz_axis": "along b (towards a neighbouring Ga)", "isotope": "69Ga", "quadrupole_coupling_size_MHz": 13.2, "highest_NQR_line_MHz": 7.1}, "Ga3": {"Vzz_1e21_V_per_m2": 3.75, "asymmetry": 0.2, "Vzz_axis": "along c", "isotope": "69Ga", "quadrupole_coupling_size_MHz": 15.5, "highest_NQR_line_MHz": 7.8}}}, "structure": {"cell": {"a": 7.318, "b": 10.305, "c": 5.367, "beta": 107.22}, "sites": [["Ag", "4i", 0.3268, 0, 0.795], ["Ag", "8j", 0.1813, 0.3626, 0.6879], ["Ga", "2a", 0, 0, 0], ["Ga", "4g", 0, 0.2591, 0], ["Ga", "4h", 0, 0.1304, 0.5]], "relaxed_in": "r²SCAN", "starting_structure": "a calculated one from the Alexandria database"}, "ground_state": {"method": "r²SCAN", "program": "dft", "energy_above_hull_meV_per_atom": 96, "magnetic_order": "none"}, "notes_on_the_results": {"notes": ["By Löwdin's projections, Ga1's p orbital along the axis of Vzz holds 0.67 electrons, and the two across it 0.80 each on average; Ga2's p orbital along the axis of Vzz holds 0.84 electrons, and the two across it 0.74 each on average; Ga3's p orbital along the axis of Vzz holds 0.63 electrons, and the two across it 0.81 each on average. These counts move charge from anions to cations, so they compare only between sites with like neighbours, and to about 0.03 electron. In our tests an imbalance of under 0.2 electron followed the gradient poorly.", "At Ag1 and Ag2, a coarser mesh of k-points may change the gradient by up to a quarter, or by 0.04 × 10²¹ V/m² where it is small.", "Where the asymmetry is near 1, Vzz's sign and axis say little."]}, "run_times": {"this_property": ["r²SCAN single point with electric field gradients, 2 runs (11 atoms): 19 s (480 k-points) and 36 s (1,134 k-points) on 16 vCPUs (Intel Xeon).", "r²SCAN single point (11 atoms, 480 k-points): 30 s on 16 vCPUs (Intel Xeon).", "Together these used 23 vCPU-minutes."]}}